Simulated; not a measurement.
{"formula": "Ba2InO4", "space_group": "I4/mmm", "property": "plasma frequency and Fermi velocity", "method": {"name": "r²SCAN", "program": "The DFT code and BoltzTraP2 26.3.1", "known_error": "In our tests on 28 metals, its plasma frequencies missed the measured ones by 13% in the median and were mostly too high, most of all in the magnets Fe and FeSn, at 1.7 and 2.6 times the measured."}, "notes": ["BoltzTraP2 interpolated the bands from 525 irreducible k-points. The sums over the Fermi surface are at 300 K, without spin–orbit coupling. The plasma frequency is Drude's, unscreened. All electrons are taken to have one mean free path λ, which isn't calculated. Correlations that make electrons heavier are left out.", "These are the figures of the magnetic order that is given, and can change much with that order.", "The remaining notes are on the crystal's structure and ground state.", "Without a U, r²SCAN can turn an insulating oxide or halide with moments into a metal.", "r²SCAN can give a metal moments that are too large, or that the real one lacks, and can choose the wrong order."], "structure": {"cell": {"a": 4.223, "c": 13.305}, "sites": [["Ba", "4e", 0, 0, 0.3566], ["In", "2a", 0, 0, 0], ["O", "4c", 0, 0.5, 0], ["O", "4e", 0, 0, 0.1625]], "relaxed_in": "r²SCAN", "starting_structure": "a calculated one from the Alexandria database"}, "values": {"plasma_frequency_eV": 1.55, "rms_fermi_velocity_1e5_m_per_s": 2.11, "resistivity_times_mean_free_path_1e-16_ohm_m2": 48.7, "lowest_plasma_frequency_eV": 0.89, "highest_plasma_frequency_eV": 1.8, "resistivity_times_mean_free_path_along_best_axis_1e-16_ohm_m2": 39.6, "resistivity_times_mean_free_path_along_worst_axis_1e-16_ohm_m2": 90.4, "spin_polarisation_of_current_percent": -100}, "ground_state": {"method": "r²SCAN", "program": "dft", "energy_above_hull_meV_per_atom": 64, "magnetic_order": "ferromagnetic"}, "notes_on_the_results": {"notes": ["The plasma frequency is 1.80 eV in the ab plane and 0.89 along c, with a root mean square of 1.55.", "The resistivity times λ is 39.6 × 10⁻¹⁶ Ω m² in the ab plane and 90.4 along c, with a harmonic mean of 48.7.", "The mean plasma frequency is 0.01 eV for the majority spin and 1.55 eV for the minority spin, which add in squares. In these sums the two spins have 0.00 and 0.35 states per eV and atom. With one relaxation time, the current's spin polarisation is 100%, in favour of the minority spin."]}, "run_times": {"this_property": ["r²SCAN single point with band energies, 5 runs (7 atoms, 784 k-points, spin-polarised): from 12 s (bands at 320 k-points) to 24 s (bands at 525 k-points) on 16 vCPUs (AMD EPYC), summing to 81 s.", "BoltzTraP2, band interpolation and Boltzmann transport, 3 runs (7 atoms, 7 bands): from 3 s (87 irreducible k-points) to 4 s (525 irreducible k-points) on 4 vCPUs (Intel Xeon), summing to 10 s.", "Together these used 22 vCPU-minutes."]}}